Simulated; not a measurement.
{"formula": "ZnSnBiSb", "space_group": "R3m", "property": "relaxed structure and formation energy", "method": {"name": "r²SCAN+rVV10", "program": "dft", "known_error": "On compounds with a large volume per atom in our tests, it missed measured formation enthalpies by 0.06 eV per atom and volumes by 1.7% on average. Its competing phases and elements may have used one too. Put on one zero, their energies agreed within 0.13 meV per atom in nine of ten, but about one magnetic run in fifty ended in another state."}, "notes": ["A learned potential took the relaxation's first steps, and DFT finished it. No distortion of lower symmetry was looked for, except any that an order of spins or orbitals brings, so the crystal may be unstable against one.", "The values with spin–orbit coupling rest on a further run, with no atom moved. All the others leave it out.", "The hull is built from a list of measured and predicted phases of these elements, in the same method. Most of those were relaxed by a learned potential and then loosely by DFT, which in a few left the potential's cell as it was.", "Without spin–orbit coupling, which lowers free atoms of Tl, Pb, Bi and Po, the cohesive energy is too high.", "The states at the Fermi level are averaged over about 0.1 eV.", "Our list of phases has no other structure of this formula, so none was compared."], "structure": {"cell": {"a": 4.526, "c": 21.973}, "sites": [["Zn", "3a", 0, 0, 0], ["Sn", "3a", 0, 0, 0.4872], ["Bi", "3a", 0, 0, 0.356], ["Sb", "3a", 0, 0, 0.877]], "relaxed_in": "r²SCAN+rVV10", "before_relaxation": {"source": "a calculated one from the Alexandria database", "space_group": "R3m", "cell": {"a": 4.611, "c": 22.406}, "sites": [["Zn", "3a", 0, 0, 0], ["Sn", "3a", 0, 0, 0.4885], ["Bi", "3a", 0, 0, 0.3571], ["Sb", "3a", 0, 0, 0.8774]]}}, "values": {"formation_energy_eV_per_atom": 0.042, "energy_above_hull_meV_per_atom": 84, "cohesive_energy_eV_per_atom": 2.58, "band_gap_eV": 0.0, "states_at_fermi_level_per_eV_per_atom": 0.15, "unenhanced_sommerfeld_coefficient_mJ_per_K2_per_mol_of_atoms": 0.35, "density_g_per_cm3": 6.58, "volume_Å3_per_atom": 32.49, "magnetic_order": "none", "formation_energy_with_spin_orbit_eV_per_atom": 0.047, "band_gap_with_spin_orbit_eV": 0.0, "states_at_fermi_level_with_spin_orbit_per_eV_per_atom": 0.18, "dimensions_of_bonding": 3, "is_polar": true, "nearest_neighbours_Å": {"Zn–Bi": 2.66, "Zn–Sb": 2.7, "Sn–Bi": 2.88}, "neighbours": {"Zn": "3 Bi at 2.66 Å and 1 Sb at 2.70 Å", "Sn": "1 Bi at 2.88 Å and 3 Sb at 2.89 Å", "Bi": "3 Zn at 2.66 Å and 1 Sn at 2.88 Å", "Sb": "1 Zn at 2.70 Å and 3 Sn at 2.89 Å"}, "lowest_mixture_of_other_formulas": [{"formula": "ZnSnSb2", "space_group": "I-42d", "share_of_atoms": 0.5, "formation_energy_eV_per_atom": -0.083, "structure_is_from": "the Materials Project"}, {"formula": "Bi", "share_of_atoms": 0.25}, {"formula": "Sn", "share_of_atoms": 0.125}, {"formula": "Zn", "share_of_atoms": 0.125}], "energy_above_that_mixture_meV_per_atom": 84}, "notes_on_the_results": {"notes": ["The formation energy is relative to hcp Zn, grey Sn, rhombohedral Bi and rhombohedral Sb.", "No moments survive from a start with parallel spins.", "Its electrons could fill whole bands, but these overlap the next by at least 0.71 eV."]}, "run_times": {"relaxation_and_ground_state": ["The learned potential PET-MAD, first guess at the structure, which DFT may not use (4 atoms): 10 s on 4 vCPUs (Intel Xeon).", "r²SCAN+rVV10 single point, 3 runs (4 atoms): from 8 s (256 k-points, light settings) to 10 s (256 k-points, spin-polarised, light settings) on 4 vCPUs (AMD EPYC), summing to 27 s.", "r²SCAN+rVV10 relaxation (4 atoms, 256 k-points, 6 steps): 16 s on 4 vCPUs (AMD EPYC).", "r²SCAN+rVV10 relaxation (4 atoms, 1,728 k-points, 8 steps): 28 s on 16 vCPUs (AMD EPYC).", "r²SCAN+rVV10 single point with band energies (4 atoms, 392 k-points, bands at 180 k-points): 23 s on 4 vCPUs (AMD EPYC).", "r²SCAN+rVV10 single point with density of states (4 atoms, 1,323 k-points): 10 s on 16 vCPUs (AMD EPYC).", "r²SCAN+rVV10+SOC single point with density of states (4 atoms, 1,323 k-points): 26 s on 16 vCPUs (AMD EPYC).", "Together these used 22 vCPU-minutes."]}}